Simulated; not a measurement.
{"formula": "K3CrO4", "space_group": "Fmm2", "property": "magnetic ground state among collinear orders", "method": {"name": "r²SCAN+U (U = 1 eV on Cr)", "program": "dft", "known_error": "On oxides and halides with a U in our tests, it told rightly whether a magnet has a net moment or is an antiferromagnet in 158 of 184, missed measured ordered moments by 0.3 μB on average, and gave an order to 10 of 11 that really have none. Its competing phases and elements may have used one too. Put on one zero, their energies agreed within 0.13 meV per atom in nine of ten, but about one magnetic run in fifty ended in another state."}, "notes": ["The moments are spins alone, and a site's is that within a sphere whose radius is about 0.4 of its atom's shortest bond."], "caution": "Some of these results are doubtful; see the notes after them.", "structure": {"cell": {"a": 8.024, "b": 10.095, "c": 6.81}, "sites": [["K", "4a", 0, 0, 0], ["K", "8b", 0.25, 0.25, 0.156], ["Cr", "4a", 0, 0, 0.4997], ["O", "8c", 0, 0.1479, 0.3751], ["O", "8d", 0.1714, 0, 0.6464]], "relaxed_in": "r²SCAN+U (U = 1 eV on Cr)", "starting_structure": "a calculated one from the Materials Project"}, "values": {"magnetic_order": "antiferromagnetic", "kind_of_order_is_decided_in_this_method": false, "net_moment_μB_per_formula_unit": 0.0, "site_moments_μB": {"Cr": [0.77, -0.77]}, "list_of_orders_from_another_structure_or_filling": [{"order": "spins opposed in all of the Cr–Cr pairs at 5.75 Å, none at 6.46 Å and none at 6.97 Å", "energy_meV_per_magnetic_atom": -0.9}, {"order": "spins opposed in half of the Cr–Cr pairs at 5.75 Å, half at 6.46 Å and all at 6.97 Å", "energy_meV_per_magnetic_atom": -0.5}, {"order": "the ground state's order (spins opposed in half of the Cr–Cr pairs at 5.75 Å, all at 6.46 Å and none at 6.97 Å)", "energy_meV_per_magnetic_atom": -0.5}, {"order": "spins opposed in half of the Cr–Cr pairs at 5.75 Å, all at 6.46 Å and all at 6.97 Å", "energy_meV_per_magnetic_atom": -0.5}, {"order": "parallel spins", "energy_meV_per_magnetic_atom": 0}]}, "ground_state": {"method": "r²SCAN+U", "program": "dft", "energy_above_hull_meV_per_atom": 43}, "notes_on_the_results": {"notes": ["By their coarse meshes of k-points, the list's energies can be several meV off.", "The runs in the list of orders had another structure, spin state or filling of the orbitals than the ground state, so their energies don't measure the coupling of its spins.", "The lowest orders that were compared lie within 1 meV per magnetic atom of each other, so in this method the crystal would order only below about 10 K, if at all, unless other pairs of spins couple more strongly.", "The crystal's relaxation began in space group I-42m with 8 atoms in the primitive cell, and didn't keep that symmetry.", "The crystal lies 43 meV per atom above another structure of this formula, one from Alexandria in space group Pnma.", "The magnetic order is undecided, since the lowest states are too close to rank with confidence. One of them has a net moment of 1.0 μB per formula unit, and the values are for another. Spins are opposed in all of the Cr–Cr pairs at 5.26 Å and in none at 6.09 Å. The spins form alternating (100) layers, 4.0 Å apart. In the usual tetragonal axes of the undistorted crystal, they are (110) layers.", "This is the lowest state found from ten collinear starts. The list's distances and energies, per Cr, are from rougher runs with fewer k-points, on the structure to which parallel spins first relaxed. With the two compared states relaxed and with the full k-points, this state lies 0.7 meV per Cr below parallel spins. The order that is lowest in the list ends 142 meV per Cr above this one. It seems to lack the change of structure that this one has. So that difference may be no coupling of the spins, and the pattern of the opposed spins is in doubt. The gap depends on the order: in r²SCAN+U and on the same k-points, another state, with a net moment of 1.0 μB per formula unit, has a gap that is 0.24 eV narrower. The list leaves out further states, from −0.4 up.", "Parallel spins gain 143 meV per Cr by a distortion that changes the crystal's symmetry, to which an opposed order led, and the comparison allows for that.", "The electrons with a U may settle in several states, and this is the lowest that a search found in this cell.", "In our tests on oxides of tetravalent or pentavalent Cr, so narrow a gap in r²SCAN with a U was typically a quarter of HSE06's. So it may be several times too narrow, though the only one that we could set against measurement was too wide."]}}